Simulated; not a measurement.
{"formula": "Mg5NiO6", "space_group": "C2/m", "property": "quasiparticle band gap", "method": {"name": "G₀W₀ from r²SCAN, without phonons or spin–orbit coupling, but for the values that name the coupling", "program": "VASP 6.6.1", "known_error": "In our tests on 16 magnetic insulators of 3d metals, G₀W₀ from r²SCAN missed the measured gap, mostly an optical one, by 0.35 eV on average and by 1.1 at worst, and was usually too narrow."}, "notes": ["The d orbitals of Ni are filled as in the ground state, but neither r²SCAN nor G₀W₀ has a U.", "Whether the gap is direct is judged in the zone of the magnetic cell, which is twice as large as the crystal's primitive cell and folds its bands.", "In our tests from r²SCAN on three crystals with straight Ni–O–Ni or Ni–F–Ni links, finding the basis's effect with parallel spins left the gap 0.2 to 0.35 eV too narrow.", "Excitations within a partly filled d shell can absorb light far below this gap.", "VASP gives the quasiparticle levels, in the ground state's magnetic order, and our own scripts extrapolate them in k-points and basis and interpolate them between k-points.", "The remaining notes are on the crystal's structure and ground state.", "r²SCAN+U can choose the wrong magnetic order, or give one to a crystal that really has none."], "caution": "Some of these results are doubtful; see the notes after them.", "structure": {"cell": {"a": 5.143, "b": 8.908, "c": 5.142, "beta": 109.47}, "sites": [["Mg", "2a", 0, 0, 0], ["Mg", "4g", 0, 0.3349, 0], ["Mg", "4h", 0, 0.1669, 0.5], ["Ni", "2d", 0, 0.5, 0.5], ["O", "4i", 0.2484, 0, 0.7515], ["O", "8j", 0.2485, 0.1676, 0.2486]], "relaxed_in": "r²SCAN+U (U = 2.4 eV on Ni)", "starting_structure": "a calculated one from the Alexandria database"}, "values": {"band_gap_eV": 6.0, "gap_type": "indirect, but nearly direct", "least_direct_gap_eV": 6.04, "numerical_error_eV": 0.28, "band_gap_with_spin_orbit_eV": 6.0, "band_gap_in_r²SCAN_eV": 3.31, "quasiparticle_weight_at_valence_top": 0.72, "quasiparticle_weight_at_conduction_bottom": 0.7}, "ground_state": {"method": "r²SCAN+U", "program": "our DFT code", "energy_above_hull_meV_per_atom": 4, "band_gap_eV": 4.36, "magnetic_order": "antiferromagnetic"}, "notes_on_the_results": {"notes": ["Other k-points, in another valley or along a flat band, lie so near an edge in energy that whether the gap is direct is too close to tell.", "By their charge within the atoms' spheres, at the nearest k-points that were calculated, the states at the top are 72% Ni d and 19% O p, and those at the bottom 79% Ni d and 10% O p. In these runs r²SCAN's own gap is 3.31 eV, and these two states lie 3.43 eV apart in it. The electrons' permittivity ε∞, in the RPA on r²SCAN's orbitals, is 3.2 on the finest mesh. The quasiparticles' weights Z are 0.72 at the top and 0.70 at the bottom.", "Convergence: meshes of 8 and 12 k-points, with the screening and the empty bands cut off at 100 eV, put the two edge states 6.32 eV apart. Extrapolating the mesh changes that by +0.01 eV, and extrapolating the basis by −0.34 eV. These steps are numerical, and only their sum is G₀W₀'s gap. The basis's effect was found on a coarse mesh, in the chemical cell with parallel spins, with cutoffs of up to 400 eV, and carried to these states by a fit on their orbitals. The gap's numerical error is about ±0.28 eV, mostly from the basis.", "With spin–orbit coupling and the spins along c, the gap is 6.00 eV. The shifts are those of like states in self-consistent r²SCAN+U, at the edges' k-points and others near them in energy. That run has a U of 4 eV, starts from the collinear filling of the d orbitals, and tries no other."]}, "run_times": {"this_property": ["Our DFT code, r²SCAN+U single point with band energies (24 atoms, 225 k-points, bands at 3 k-points, spin-polarised): 22 s on 16 vCPUs (Intel Xeon)."]}}